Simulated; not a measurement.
{"formula": "Y3GaN", "space_group": "Pm-3m", "property": "phonon-limited electrical resistivity", "method": {"name": "Harmonic phonons and their coupling to the electrons by linear response in r²SCAN, without spin–orbit coupling, and then the Boltzmann equation, whose result our own script scales to the converged plasma energy", "program": "dft", "known_error": "In our tests it gave 0.35 to 1.6 times the measured resistivities of 37 compounds, and typically 0.85 times."}, "notes": ["The mesh of phonons stands for a supercell 16 Å wide. The electrons' smearing of 0.4 eV, with which the phonons were calculated, can hide a weak charge-density wave. For the sums over the Fermi surface, the phonons and their coupling were interpolated onto a much denser mesh.", "The wire is a square one along an edge of the cubic cell, whose walls scatter every electron diffusely. Wires in other directions may differ: in our two tests on cubic metals, they gave up to 7% more in NiAl, and about twice as much in ReO₃.", "In our tests on 20 superconductors, λ in r²SCAN was typically 1.5 times the value inferred from experiment."], "structure": {"cell": {"a": 4.737}, "sites": [["Y", "3c", 0, 0.5, 0.5], ["Ga", "1a", 0, 0, 0], ["N", "1b", 0.5, 0.5, 0.5]], "relaxed_in": "r²SCAN", "starting_structure": "a calculated one, made by putting other elements into a structure from the Materials Project or the Crystallography Open Database and relaxing it with the learned potential PET-OMat"}, "values": {"resistivity_300K_microohm_cm": 27, "resistivity_rise_300K_percent_per_K": 0.38, "resistivity_77K_microohm_cm": 3.9, "resistivity_of_8nm_wire_along_best_of_three_axes_300K_microohm_cm": 55, "current_weighted_mean_free_path_300K_nm": 8.6, "drude_lifetime_300K_fs": 17, "electronic_thermal_conductivity_by_wiedemann_franz_300K_W_per_m_K": 27, "plasma_energy_eV": 3.2, "root_mean_square_fermi_speed_1e6_m_per_s": 0.48, "states_of_both_spins_at_fermi_level_per_eV_per_atom": 0.37, "electron_phonon_coupling_lambda": 0.24, "transport_electron_phonon_coupling": 0.26, "phonon_energy_below_which_half_of_the_transport_coupling_lies_meV": 18, "phonon_energy_below_which_half_of_the_resistivity_at_77K_lies_meV": 16}, "ground_state": {"method": "r²SCAN", "program": "dft", "energy_above_hull_meV_per_atom": 0, "magnetic_order": "none"}, "notes_on_the_results": {"notes": ["In μΩ cm, the resistivity is 1207 times the transport coupling, λ_tr, over the square of the plasma energy in eV, times 0.92 for how fully 300 K excites the phonons, and times 0.98 for the rest: the current favours the states that scatter least, and the bands change within kT of the Fermi level. The rise with temperature and the value at 77 K are by Ziman's formula, which at 77 K lay 10 to 80% above the full Boltzmann equation in our tests.", "The mean free path isn't scaled to the converged plasma energy, and its convergence with the mesh for the Fermi surface wasn't checked. With an eighth of the points on the mesh for the Fermi surface, the resistivity comes out within 1%, and the wire's differs by 1%. The full mesh's density of states is within 3% of the converged one. There were 2 runs, in which the phonons' mesh, the k-points and the Fermi surface's mesh stood for supercells of the following widths. At 14, 43 and 95 Å, the softest phonons depended much on their interpolation, and λ was 0.24. The run at 16, 33 and 115 Å gave this result."]}, "run_times": {"this_property": ["r²SCAN single point, 2 runs (5 atoms): 3 s (5×5×5 k-mesh) and 5 s (864 k-points) on 4 vCPUs (AMD EPYC).", "r²SCAN relaxation (5 atoms, 500 k-points, 2 steps): 5 s on 4 vCPUs (AMD EPYC).", "r²SCAN DFPT electron–phonon coupling with its ground state, Boltzmann resistivity and Eliashberg equations, 2 runs (5 atoms): 19 min (256 k-points, 32-point q-mesh, 10,976-point fine k- and q-mesh) and 20 min (9×9×9 k-mesh, 3×3×3 q-mesh, 20×20×20 fine k- and q-mesh) on 16 vCPUs (Intel Xeon).", "Together these used 10 vCPU-hours."]}}